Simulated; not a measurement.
{"formula": "YbIn2", "space_group": "P6_3/mmc", "property": "orbital make-up of the electronic states", "method": {"name": "r²SCAN, with Löwdin's projections of the states", "program": "our DFT code", "known_error": "In our tests on 61 crystals, our DFT code and VASP agreed within 0.05 eV on a centre and 1 point on a share nine times in ten, but another choice of orbitals often changes a share by 10 to 60% of itself, and typically moves a centre by 0.1 eV, or by 0.3 for an early metal's d and 0.7 for a metal's p."}, "notes": ["Our DFT code projects the states on free atoms' orbitals, made orthogonal by Löwdin's method, and our own script averages over energy, so counts and shares are approximate.", "A shell's centre is the mean energy of the middle 80% of its filled states, over all its element's atoms, and its marks are the means around their 10% and 90% points. Its count includes its share of the bonds, so a formally empty shell has one too.", "Energies are from the Fermi level, and states are counted down to −12 eV, or −17 for Yb 5d, In 5s and In 5p. A shell may have gaps between its marks, so its centre is a mean and needn't be a level. Weight in a distant band can pull a mark far out, and the centre too.", "Densities of states are of both spins, and are converged to about 5%, except beside narrow peaks and in dips. Those at the Fermi level are averaged over about 0.1 eV, so beside a steep edge they take in its tail.", "The rest of the states lies in shells that aren't named, such as most elements' outer s, or in no orbital, as between the atoms. Most metals' empty p shells aren't projected on, so their neighbours' counts and shares take in part of that weight.", "The d shell of Yb is wide enough to take in part of the neighbours' states, so its weight in the filled states and at the Fermi level can be too high.", "These states are calculated without spin–orbit coupling, which would split In 5p and Yb 4f.", "The remaining notes are on the crystal's structure and ground state.", "r²SCAN binds trivalent Yb too weakly, by about 0.6 eV for each Yb atom beyond its usual error, and divalent YbCl₂ by 0.4, in our tests against measurement. It also puts Yb's filled 4f levels too high, which narrows the gap of a compound of divalent Yb or closes it."], "caution": "The crystal's structure or ground state is in some doubt; see the notes after the results.", "values": {"filled_shells": {"Yb 5d": {"electrons_per_atom": 1.8, "centre_eV": -3.33, "lower_mark_eV": -7.4, "upper_mark_eV": -0.6}, "Yb 4f": {"electrons_per_atom": 13.8, "centre_eV": -0.3, "lower_mark_eV": -0.4, "upper_mark_eV": -0.2}, "In 5s": {"electrons_per_atom": 0.9, "centre_eV": -6.29, "lower_mark_eV": -8.5, "upper_mark_eV": -3.0}, "In 5p": {"electrons_per_atom": 2.1, "centre_eV": -2.86, "lower_mark_eV": -6.8, "upper_mark_eV": -1.0}}, "states_at_the_fermi_level_per_eV_per_atom": 0.31, "mean_states_per_eV_per_atom_in_ranges_from_the_fermi_level": {"−1.5 to 0 eV": 3.39, "−0.3 to 0 eV": null, "0 to 0.3 eV": 0.24, "0 to 1.5 eV": 0.46}, "shares_at_the_fermi_level_percent": {"Yb 4f": 49, "Yb 5d": 23, "In 5p": 21, "In 5s": 3, "the rest": 4}, "states_at_the_fermi_level_per_eV_per_atom_of_its_element": {"Yb 5d": 0.22, "Yb 4f": 0.46, "In 5s": 0.013, "In 5p": 0.098}}, "structure": {"cell": {"a": 4.891, "c": 7.58}, "sites": [["Yb", "2b", 0, 0, 0.25], ["In", "4f", "1/3", "2/3", 0.046]], "relaxed_in": "r²SCAN", "starting_structure": "a calculated one from the Materials Project"}, "ground_state": {"method": "r²SCAN", "program": "our DFT code", "energy_above_hull_meV_per_atom": 0, "magnetic_order": "none"}, "notes_on_the_results": {"notes": ["No value is given for the mean density of states from −0.3 to 0 eV, since the k-mesh may be too coarse for it.", "Within 1.5 eV of the Fermi level the density of states, per eV and atom and averaged over about 0.1 eV, is highest (22.89) at −0.30 eV. It stays above half of that from −0.38 to −0.23 eV. Within 1.5 eV of the Fermi level it is lowest (0.22) at −0.65 eV.", "The remaining notes are on the crystal's structure and ground state.", "Learned potentials relaxed some other structures of this formula and put them higher, and DFT didn't calculate them, so one may still be lower."]}, "run_times": {"this_property": ["Our DFT code, r²SCAN single point with density of states (6 atoms, 405 k-points, 2,304-point k-mesh for the density of states): 34 s on 4 vCPUs (AMD EPYC)."]}}